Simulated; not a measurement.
{"formula": "(NH4)2PO3F·H2O", "space_group": "P2_1/c", "property": "effective masses", "method": {"name": "r²SCAN+rVV10 without spin–orbit coupling or phonons, as the bare bands' conductivity masses, averaged over each edge's carriers at 300 K", "program": "The DFT code and BoltzTraP2 26.3.1"}, "notes": ["A carrier's mass is the harmonic mean over directions.", "The distance to the next band is the least at one k-point, among the states within 0.1 eV of the edge.", "A density-of-states mass gives the effective density of states at 300 K, and can lie under the conductivity mass where a band isn't parabolic.", "Values are capped at 50 mₑ. A heavier mass is only rough, and the interpolation's noise can make it far too light.", "Coordinates of k are in the reciprocal axes of the conventional cell.", "The remaining notes are on the crystal's structure and ground state.", "In a crystal of molecules, the gap in r²SCAN+rVV10 was typically 35 to 45% narrower than by G₀W₀ in our tests."], "caution": "Some of these results are doubtful; see the notes after them.", "values": {"electron_mass_mₑ": 0.55, "electron_masses_by_direction_mₑ": {"along b": 0.54, "along a": 0.55, "normal to the ab plane": 0.55}, "electron_density_of_states_mass_mₑ": 0.54, "effective_density_of_conduction_states_at_300_K_per_cm3": 1e+19, "conduction_bottom_at": "Γ", "distance_to_the_next_conduction_band_eV": 0.8, "hole_mass_mₑ": 46, "hole_masses_by_direction_mₑ": {"at 2° from a": 26, "along b": "over 50", "at 2° from the normal to the ab plane": "over 50"}, "hole_density_of_states_mass_mₑ": 24, "effective_density_of_valence_states_at_300_K_per_cm3": 3e+21, "valence_top_at": "zone-boundary point k = (0.5, 0, 0)", "distance_to_the_next_valence_band_eV": 0.0}, "structure": {"cell": {"a": 6.194, "b": 8.169, "c": 12.647, "beta": 99.34}, "sites": [["N", "4e", 0.1795, 0.1823, 0.3551], ["N", "4e", 0.214, 0.6796, 0.402], ["H", "4e", 0.0558, 0.7154, 0.4072], ["H", "4e", 0.0412, 0.1119, 0.3305], ["H", "4e", 0.1734, 0.2115, 0.8101], ["H", "4e", 0.1931, 0.2091, 0.4362], ["H", "4e", 0.2129, 0.5893, 0.345], ["H", "4e", 0.2878, 0.6378, 0.4768], ["H", "4e", 0.3014, 0.7222, 0.8787], ["H", "4e", 0.335, 0.0681, 0.0941], ["H", "4e", 0.3098, 0.1088, 0.3433], ["H", "4e", 0.399, 0.5693, 0.6778], ["P", "4e", 0.2984, 0.0803, 0.6379], ["O", "4e", 0.157, 0.0362, 0.7209], ["O", "4e", 0.2233, 0.2342, 0.5755], ["O", "4e", 0.3837, 0.546, 0.6011], ["O", "4e", 0.4582, 0.5732, 0.8217], ["F", "4e", 0.2538, 0.5626, 0.0509]], "relaxed_in": "r²SCAN+rVV10", "starting_structure": "a measured one from the Crystallography Open Database"}, "ground_state": {"method": "r²SCAN+rVV10", "program": "dft", "energy_above_hull_meV_per_atom": 11, "magnetic_order": "none"}, "notes_on_the_results": {"notes": ["Holes, whose edge lies at the zone-boundary point k = (0.5, 0, 0): 25.6 mₑ at 2° from a, 51 along b and 140 at 2° from the normal to the ab plane, with a harmonic mean of 45.7. Their density-of-states mass, with all bands and valleys, is 24.2 mₑ. At the edge's own wavevector, the next band lies 0.01 eV lower. Among the states within 0.1 eV of the edge, that vertical distance falls to zero.", "The interpolation failed our checks on a uniform k-mesh of 105 points, so these masses are from one of 240, with any finer points near the band edges."], "on_the_method": {"known_error": "We have no test on crystals of molecules or on bands as narrow as its holes', whose masses depend strongly on the functional, and whose real carriers often hop as small polarons."}}, "run_times": {"this_property": ["r²SCAN+rVV10 single point with band energies, 14 runs (72 atoms, 16 k-points): from 11 s (bands at 1 k-point) to 1.9 min (bands at 320 k-points) on 16 vCPUs, summing to 13 min.", "BoltzTraP2, band interpolation and Boltzmann transport (72 atoms, 6 bands, 314 irreducible k-points): 14 s on 4 vCPUs (AMD EPYC).", "BoltzTraP2, band interpolation and Boltzmann transport (72 atoms, 6 bands, 742 irreducible k-points): 32 s on 32 vCPUs (Intel Xeon).", "Together these used 3.7 vCPU-hours."]}}